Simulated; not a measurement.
{"formula": "AgPdBr5", "space_group": "C2/c", "property": "relaxed structure and formation energy", "method": {"name": "r²SCAN+rVV10", "program": "dft"}, "notes": ["The hull is built from a list of measured and predicted phases of these elements, in the same method. Most of those were relaxed by a learned potential and then loosely by DFT, which in a few left the potential's cell as it was.", "In our tests the cohesive energies of 22 transition metals missed by 0.4 eV per atom on average, and a compound carries its elements' errors in proportion.", "The states at the Fermi level are averaged over about 0.1 eV.", "A label such as Br1 counts that element's sites, in the structure's order.", "The formation energy is relative to fcc Ag, fcc Pd (ferromagnetic in r²SCAN+rVV10, unlike the real metal; the moments lower that metal by about 10 meV per Pd atom) and solid Br₂.", "Our list of phases has no other structure of this formula, so none was compared.", "Without a U, r²SCAN+rVV10 can turn an insulating oxide or halide with moments into a metal.", "r²SCAN+rVV10 can give a metal moments that are too large, or that the real one lacks, and can choose the wrong order."], "structure": {"cell": {"a": 9.873, "b": 8.382, "c": 9.932, "beta": 113.58}, "sites": [["Ag", "4e", 0, 0.0573, 0.25], ["Pd", "4c", 0.25, 0.25, 0], ["Br", "4e", 0, 0.7382, 0.25], ["Br", "8f", 0.1042, 0.3143, 0.1438], ["Br", "8f", 0.2054, 0.0371, 0.5127]], "relaxed_in": "r²SCAN+rVV10", "before_relaxation": {"source": "a calculated one from the Alexandria database", "space_group": "C2/c", "cell": {"a": 10.103, "b": 9.603, "c": 9.832, "beta": 114.74}, "sites": [["Ag", "4e", 0, 0.0417, 0.25], ["Pd", "4c", 0.25, 0.25, 0], ["Br", "4e", 0, 0.7592, 0.25], ["Br", "8f", 0.1096, 0.2731, 0.1564], ["Br", "8f", 0.2324, 0.0084, 0.505]]}}, "values": {"formation_energy_eV_per_atom": -0.301, "energy_above_hull_meV_per_atom": 42, "cohesive_energy_eV_per_atom": 2.45, "band_gap_eV": 0.0, "states_at_fermi_level_per_eV_per_atom": 0.37, "unenhanced_sommerfeld_coefficient_mJ_per_K2_per_mol_of_atoms": 0.87, "density_g_per_cm3": 5.41, "volume_Å3_per_atom": 26.9, "magnetic_order": "antiferromagnetic", "kind_of_order_is_decided_in_this_method": true, "net_moment_μB_per_formula_unit": 0.0, "dimensions_of_bonding": 3, "is_polar": false, "nearest_neighbours_Å": {"Pd–Br": 2.46, "Ag–Br": 2.59}, "neighbours": {"Ag": "5 Br (2 at 2.59, 1 at 2.67 and 2 at 2.77 Å)", "Pd": "6 Br (4 at 2.46 and 2 at 2.71 Å)", "Br1": "1 Ag at 2.67 Å and 2 Pd at 2.71 Å", "Br2": "1 Pd at 2.46 Å and 1 Ag at 2.77 Å (Pd–Br–Ag 116°)", "Br3": "1 Pd at 2.46 Å and 1 Ag at 2.59 Å (Pd–Br–Ag 96°)"}, "shortest_distances_of_other_pairs_Å": {"Ag–Pd": 3.74}, "lowest_mixture_of_other_formulas": [{"formula": "Ag2PdBr6", "space_group": "R-3", "share_of_atoms": 0.643, "formation_energy_eV_per_atom": -0.377, "structure_is_from": "our own calculations"}, {"formula": "PdBr3", "space_group": "C2/c", "share_of_atoms": 0.286, "formation_energy_eV_per_atom": -0.351, "structure_is_by_analogy": true}, {"formula": "Br2", "share_of_atoms": 0.071}], "energy_above_that_mixture_meV_per_atom": 42}, "notes_on_the_results": {"notes": ["DFT reaches this structure both by itself and after a learned potential has taken the relaxation's first steps. No distortion of lower symmetry was looked for, except any that an order of spins or orbitals brings, so the crystal may be unstable against one.", "Through its 5 Br, Ag shares edges with 2 Pd, and corners with 2 Pd. Through its 6 Br, Pd shares edges with 2 Ag, and corners with 2 Ag and 2 Pd (Pd–Br–Pd 176°)."], "on_the_method": {"known_error": "On compounds with a large volume per atom in our tests, it missed measured formation enthalpies by 0.06 eV per atom and volumes by 1.7% on average. Its competing phases and elements may have used any of our builds. Put on one zero, their energies agreed within 0.13 meV per atom in nine of ten, but about one magnetic run in fifty ended in another state."}}, "run_times": {"relaxation_and_ground_state": ["The learned potential PET-MAD, first guess at the structure, which DFT may not use (14 atoms): 11 s on 4 vCPUs (Intel Xeon).", "r²SCAN+rVV10 single point, 3 runs (14 atoms): from 17 s (63 k-points, light settings) to 49 s (30 k-points, spin-polarised) on 4 vCPUs (Intel Xeon), summing to 92 s.", "r²SCAN+rVV10 single point, 18 runs: from 7 s (14 atoms, 63 k-points, spin-polarised, light settings) to 54 s (14 atoms, 240 k-points, spin-polarised) on 16 vCPUs, summing to 7.0 min.", "r²SCAN+rVV10 relaxation, 3 runs (14 atoms): from 7 s (48 k-points, 2 steps) to 22 s (120 k-points, 6 steps) on 16 vCPUs (Intel Xeon), summing to 42 s.", "r²SCAN+rVV10 single point with band energies (14 atoms, 240 k-points, bands at 195 k-points, spin-polarised): 2.0 min on 16 vCPUs (Intel Xeon).", "Together these used 2.7 vCPU-hours."]}}